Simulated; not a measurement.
{"formula": "ScMgZrIn", "space_group": "Pmmm", "property": "magnetic ground state among collinear orders", "method": {"name": "r²SCAN", "program": "dft", "known_error": "On metals with no moment on V to Ni or in an f shell in our tests, it told rightly whether a magnet has a net moment or is an antiferromagnet in 4 of 7, gave moments to 7 of 18 that have no magnetic order, and made weak magnets' moments several times too large. Its competing phases and elements may have used any of our builds. Put on one zero, their energies agreed within 0.13 meV per atom in nine of ten, but about one magnetic run in fifty ended in another state."}, "notes": ["The moments are spins alone, and a site's is that within a sphere whose radius is about 0.4 of its atom's shortest bond.", "r²SCAN can give a metal moments that are too large, or that the real one lacks, and can choose the wrong order."], "caution": "Some of these results are doubtful; see the notes after them.", "structure": {"cell": {"a": 4.417, "b": 4.452, "c": 4.519}, "sites": [["Sc", "1a", 0, 0, 0], ["Mg", "1f", 0.5, 0.5, 0], ["Zr", "1g", 0, 0.5, 0.5], ["In", "1d", 0.5, 0, 0.5]], "relaxed_in": "r²SCAN", "starting_structure": "a calculated one from the Alexandria database"}, "values": {"magnetic_order": "antiferromagnetic", "kind_of_order_is_decided_in_this_method": false, "net_moment_μB_per_formula_unit": 0.0, "site_moments_μB": {"Sc": [0.38, -0.38], "Zr": [0.59, -0.59]}, "list_of_orders": [{"order": "the ground state's order (spins opposed in all of the Sc–Sc pairs at 4.41 Å, all of the Zr–Zr pairs at 4.41 Å, none of the Sc–Sc pairs at 4.44 Å, none of the Zr–Zr pairs at 4.44 Å and none at 4.53 Å)", "energy_meV_per_magnetic_atom": -3.3}, {"order": "parallel spins", "energy_meV_per_magnetic_atom": 0}, {"order": "spins opposed in none of the Zr–Zr pairs at 4.41 Å, all at 4.44 Å and all at 4.53 Å (no moment on Sc and 0.8 μB on Zr)", "energy_meV_per_magnetic_atom": 5.0}]}, "ground_state": {"method": "r²SCAN", "program": "dft", "energy_above_hull_meV_per_atom": 19}, "notes_on_the_results": {"notes": ["By their coarse meshes of k-points, the list's energies can be several meV off.", "The magnetic order is undecided, since the lowest states are too close to rank with confidence. One of them has a net moment of 1.2 μB per formula unit, and the values are for another. Spins are parallel out to 3.17 Å, and opposed in all of the Sc–Sc pairs at 4.42 Å and in all of the Zr–Zr pairs at 4.42 Å. The spins form alternating (100) layers, 4.4 Å apart.", "This is the lowest state found from 11 collinear starts. The list's distances and energies, per Sc or Zr atom, are from rougher runs with fewer k-points, on the structure relaxed from parallel spins. With the two compared states relaxed and with the full k-points, this state lies 0.7 meV per Sc or Zr atom below parallel spins. The list leaves out further states, from +17.3 up."]}}